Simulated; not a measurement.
{"material": "amorphous Ta₉₃Ge₇ oxide", "family": "optical oxide films and glasses", "design": {"base": "Ta", "second": "Ge", "second_percent": 7, "third": null, "third_percent": 0, "fourth": null, "fourth_percent": 0}, "nominal_atomic_percent": {"Ge": 2.02, "O": 71.14, "Ta": 26.84}, "method": "One cell of this glass, which learned potentials quenched from the melt and DFT then relaxed. One cell's values scatter about the glass's. Springs kept the hot anions from pairing. So fast a quench leaves more disorder than a real glass has, and the composition may really crystallise or unmix. VASP then calculated the cells in r²SCAN+rVV10 at one k-point, without spin. A cell counts as relaxed if no force is over 0.15 eV/Å. A learned potential proposes how the ions follow a strain or a field, and directions in which it slides are pinned. That can leave one cell's modulus a fifth too high. The moduli are Voigt's averages, an upper bound. Neighbours are counted within 1.32 times the cation's usual distance to its three nearest anions, and their means are over the cations. The mean bond length averages each kind of bond's median. The formation energy is from the elements' crystals and molecules, whose runs had their own cutoff and k-meshes, with no correction. The electrons' responses are plain r²SCAN's. The spectrum is of independent electrons on a finer mesh, with the empty bands raised by HSE06's shift. Tauc's line is fitted where α is 30,000 to 200,000 per cm, and no gap is given where it ends well below the cells' lowest transitions. The index is at 633 nm, from ε∞ in a finite field, with that spectrum's dispersion.", "check_against_measurements": {"summary": "Against measurements on dense films and bulk glasses of oxides and oxynitrides, this method's mean error, and its root-mean-square error in a change, were: density 1% low and 5% (45 cases); Young's modulus 18% low and 21% (29 cases); index 1% high and 3% (34 cases); dielectric constant κ 3% low and 37% (76 cases); Tauc gap 13% low and 23% (31 cases, and 1 with no value). Over amorphous materials of all sorts, they were 1% high and 2% for 50 bond lengths, and 1% high and 13% for 53 coordination numbers. No formation energy or thermal conductivity was compared.", "properties": {"density": {"bar": "met", "least_change_taken_as_resolved": "12%"}, "Young's modulus": {"bar": "missed, with an error in a change of 21% (23% among films), against a bar of 11% and 64% for predicting no change", "least_change_taken_as_resolved": "26%"}, "refractive index": {"bar": "missed, with an error in a change of 4.1% among films, against a bar of 3.5% and 19% for predicting no change", "least_change_taken_as_resolved": "7%"}, "dielectric constant κ": {"bar": "missed, with an error in a change of 37% (45% among films), against a bar of 15% and 90% for predicting no change", "least_change_taken_as_resolved": "57%"}, "Tauc gap": {"bar": "missed, with an error in a change of 23%, against a bar of 9% and 39% for predicting no change", "least_change_taken_as_resolved": "26%"}, "mean bond length": {"bar": "missed, with an error in a change of 2.7% among films, against a bar of 2% and 22% for predicting no change", "least_change_taken_as_resolved": "4%"}, "mean coordination number": {"bar": "missed, with an error in a change of 13% (15% among films), against a bar of 10% and 69% for predicting no change", "least_change_taken_as_resolved": "17%"}}}, "atoms_in_the_cell": {"Ge": 2, "O": 69, "Ta": 26}, "density_g_per_cm3": 7.183, "youngs_modulus_gpa": 97.041, "mean_coordination": 5.679, "mean_bond_length_angstrom": 1.945, "formation_energy_ev_per_atom": -2.941, "static_dielectric_constant": 16.49, "refractive_index": 2.063, "tauc_gap_ev": 4.662, "bulk_modulus_gpa": 71.736, "shear_modulus_gpa": 38.069, "electronic_dielectric_constant": 4.083, "hse06_gap_between_levels_at_gamma_ev": 4.657, "failures": [], "structure_from_the_learned_potential": {"cubic_cell_side_angstrom": 11.195, "positions_angstrom": {"Ge": [[4.444, 3.709, 4.352], [2.419, 9.547, 10.035]], "O": [[10.422, 11.026, 8.159], [2.75, 9.451, 5.864], [7.498, 8.498, 6.67], [7.125, 1.015, 4.524], [10.627, 4.658, 5.182], [8.174, 1.918, 1.842], [1.802, 0.921, 3.47], [6.116, 4.183, 8.358], [5.127, 8.456, 0.094], [2.131, 0.843, 6.292], [5.209, 9.944, 7.499], [8.05, 2.826, 6.838], [1.783, 2.956, 5.219], [10.316, 7.387, 9.655], [1.551, 6.748, 5.647], [9.268, 8.144, 2.546], [3.226, 4.166, 1.444], [4.145, 2.411, 3.272], [0.385, 10.566, 5.024], [6.964, 5.414, 6.378], [6.808, 9.844, 1.497], [5.584, 3.275, 5.667], [5.19, 0.827, 1.203], [5.014, 5.08, 3.43], [10.261, 8.515, 5.123], [1.03, 8.503, 3.598], [0.218, 10.383, 1.939], [6.163, 6.755, 1.852], [3.524, 4.784, 5.451], [8.448, 3.323, 4.197], [4.85, 0.676, 5.899], [7.828, 0.164, 7.122], [6.89, 8.291, 3.848], [1.277, 2.415, 9.113], [4.927, 5.69, 10.854], [1.281, 4.99, 3.274], [4.374, 2.665, 10.641], [11.11, 6.249, 0.885], [8.711, 9.401, 9.011], [0.681, 9.633, 10.259], [2.342, 1.503, 0.988], [6.307, 10.617, 9.88], [6.085, 1.551, 8.181], [3.521, 1.453, 8.159], [9.328, 4.889, 7.428], [7.479, 3.001, 10.339], [2.951, 7.878, 9.885], [3.01, 6.6, 1.563], [6.298, 7.991, 9.024], [9.733, 1.196, 5.364], [2.607, 10.221, 8.461], [7.985, 5.692, 9.656], [1.003, 3.989, 0.252], [9.178, 10.776, 3.34], [1.326, 4.427, 7.205], [0.108, 2.049, 6.848], [8.58, 4.891, 1.105], [9.974, 4.444, 10.064], [3.709, 3.805, 7.736], [10.803, 1.639, 0.387], [8.26, 7.562, 0.337], [10.749, 1.825, 3.211], [9.578, 2.396, 8.895], [3.466, 10.429, 11.098], [5.164, 6.869, 5.731], [5.739, 3.763, 1.381], [8.444, 6.199, 4.666], [0.344, 8.628, 7.409], [4.394, 6.331, 8.148]], "Ta": [[1.048, 8.559, 5.514], [9.453, 6.269, 10.897], [1.498, 5.389, 1.517], [10.617, 9.152, 8.898], [2.023, 2.58, 7.342], [8.727, 1.398, 3.612], [8.76, 4.566, 5.564], [5.029, 5.217, 6.823], [8.25, 4.09, 8.73], [5.395, 10.35, 0.234], [7.522, 3.421, 0.923], [3.984, 2.302, 1.331], [11.146, 2.941, 10.307], [7.429, 8.167, 1.977], [4.674, 5.599, 1.627], [1.279, 4.879, 5.381], [0.601, 1.214, 4.979], [4.747, 7.232, 9.839], [3.561, 10.761, 6.944], [4.851, 2.72, 8.869], [0.735, 0.924, 1.916], [10.436, 9.287, 3.421], [6.978, 7.257, 5.404], [9.542, 1.225, 7.349], [6.976, 9.559, 8.224], [6.466, 1.496, 6.234]]}}, "structure_relaxed_by_dft": {"cubic_cell_side_angstrom": 11.123, "positions_angstrom": {"Ge": [[3.868, 3.487, 4.466], [2.514, 9.494, 10.06]], "O": [[10.461, 11.007, 8.078], [2.7, 9.379, 5.895], [7.549, 8.449, 6.671], [7.171, 1.078, 4.413], [10.621, 4.387, 5.215], [8.125, 1.863, 1.66], [1.819, 0.835, 3.385], [6.203, 4.212, 8.088], [5.491, 8.355, 0.372], [2.285, 0.93, 6.241], [5.203, 9.872, 7.565], [8.06, 2.834, 6.633], [2.127, 3.033, 5.068], [10.215, 7.378, 9.635], [1.293, 6.775, 5.749], [9.024, 8.062, 2.464], [3.042, 4.064, 1.33], [4.0, 2.266, 3.2], [0.469, 10.612, 5.134], [6.805, 5.269, 5.863], [6.905, 9.966, 1.62], [5.238, 3.148, 5.632], [5.315, 0.973, 1.113], [4.418, 4.865, 3.477], [10.058, 8.707, 5.079], [0.92, 8.399, 3.613], [0.256, 10.181, 1.865], [6.034, 6.537, 2.157], [3.405, 5.001, 5.612], [8.42, 3.392, 3.928], [4.923, 0.46, 5.764], [7.871, 0.145, 7.004], [6.796, 8.324, 3.81], [1.312, 2.34, 9.166], [5.03, 5.639, 10.905], [1.258, 5.029, 3.367], [4.296, 2.706, 10.54], [10.933, 6.135, 0.891], [8.72, 9.498, 9.074], [0.774, 9.549, 10.299], [2.318, 1.326, 0.871], [6.379, 10.623, 9.849], [6.16, 1.547, 8.005], [3.659, 1.428, 8.162], [9.129, 5.016, 7.286], [7.063, 3.004, 10.129], [3.175, 7.871, 9.948], [2.867, 6.511, 1.504], [6.43, 8.006, 9.066], [9.765, 1.306, 5.224], [2.595, 10.191, 8.485], [7.898, 5.651, 9.533], [0.727, 3.754, 0.468], [9.202, 10.773, 3.204], [1.345, 4.334, 7.243], [0.253, 2.061, 6.76], [8.374, 4.763, 0.986], [9.86, 4.351, 9.962], [3.744, 3.798, 7.814], [10.634, 1.367, 0.278], [8.078, 7.416, 0.336], [10.761, 1.868, 3.085], [9.457, 2.351, 8.777], [3.616, 10.274, 0.024], [5.192, 7.009, 5.834], [5.585, 3.711, 1.506], [8.597, 6.302, 4.67], [0.27, 8.594, 7.397], [4.548, 6.286, 8.22]], "Ta": [[0.929, 8.645, 5.501], [9.322, 6.189, 10.793], [1.379, 5.28, 1.565], [10.592, 9.162, 8.934], [2.121, 2.531, 7.453], [8.735, 1.479, 3.445], [8.726, 4.558, 5.384], [4.996, 5.262, 6.712], [8.224, 4.055, 8.577], [5.538, 10.366, 0.313], [7.288, 3.329, 0.828], [3.902, 2.263, 1.296], [10.982, 2.786, 10.261], [7.132, 8.102, 1.86], [4.519, 5.503, 1.723], [1.292, 4.953, 5.47], [0.702, 1.277, 4.89], [4.928, 7.171, 9.868], [3.579, 10.679, 6.946], [5.024, 2.76, 8.85], [0.724, 0.81, 1.81], [10.243, 9.167, 3.275], [7.01, 7.28, 5.324], [9.522, 1.198, 7.183], [7.024, 9.569, 8.176], [6.373, 1.542, 6.071]]}}, "run_times": ["melt and quench on the learned potential PET-MAD-S 1.6 (with VASP's single points, to correct its pressure), 6 runs (97 atoms): 5,132 to 7,922 s each on 4 vCPUs (AMD EPYC).", "r²SCAN+rVV10 relaxation in VASP, 6 runs (97 atoms): 498 to 4,452 s each on 16 vCPUs (AMD EPYC, Intel Xeon).", "r²SCAN response to a field in VASP, 4 runs (97 atoms): 1,584 to 2,979 s each on 16 vCPUs (AMD EPYC, Intel Xeon).", "r²SCAN+rVV10 force constants in VASP, 4 runs (97 atoms): 929 to 1,106 s each on 16 vCPUs (AMD EPYC).", "r²SCAN+rVV10 elastic constants in VASP, 5 runs (97 atoms): 1,385 to 2,416 s each on 16 vCPUs (AMD EPYC, Intel Xeon).", "HSE06 levels in VASP, 4 runs (97 atoms): 218 to 401 s each on 16 vCPUs (AMD EPYC, Intel Xeon).", "r²SCAN optical spectrum in VASP, 4 runs (97 atoms): 626 to 962 s each on 16 vCPUs (AMD EPYC).", "r²SCAN+rVV10 elastic constants in VASP, with no result: 1,621 s on 16 vCPUs (Intel Xeon)."]}